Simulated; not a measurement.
{"material": "amorphous SiO₂/largely crystalline HfO₂ with an oxide layer of 50% La and 50% Sc", "family": "dipole layers between amorphous silica and largely crystalline hafnia", "design": {"dopant": "La", "codopant": "Sc", "share": 50}, "added_cations_1e14_per_cm2": {"La": 3.63, "Sc": 3.63}, "method": "Learned potentials made this structure. NEP89 quenched the two films, and PET-MAD relaxed them, and then, with every mass set to 25 u, melted the middle of the stack at 5000 K, held it at 3200 K for 4.5 ps, cooled it to 1400 K in 9 ps and then to 100 K, and relaxed it. r²SCAN at 500 eV (PAW, Γ point, dipole correction) then relaxed it for up to 12 steps, towards 0.12 eV/Å. Atoms tagged 0 stayed where the potentials put them, and those tagged 2 moved as one body. The undoped stacks' and crystalline oxides' values were calculated beforehand in the DFT code, with the same PAW files. A threshold shift is the vacuum step of a blank, which is the same stack with a layer of HfO₂, less this stack's.", "check_against_measurements": "This method missed its check: for six elements, differences between mean shifts were 0.32 V off, where 0.25 was allowed and predicting no change gives 0.44. That supports a large change's direction, and not its size. The other quantities are unchecked. Measured with Sc alone, in other stacks: −0.05 V for a whole film of its oxide, with fixed charge taken out (Adachi et al., ECS Transactions 11(4), 157, 2007).", "limits": "There is no silicon channel, gate metal or fixed charge, and the layer was put at the interface by hand. The potentials have no explicit long-range electrostatics. PET-MAD's energies favour large dipoles more than r²SCAN's do, so it probably exaggerates differences between layers. The slab's free faces can set its gap. The melt's height is fixed by an assumed volume for each oxide, which the added thickness mostly repeats.", "note": "This is one small glass. Its step scatters from glass to glass by 0.6 to 1.2 V, depending on the layer, so only the mean of many is a prediction. A state's shares are as the DFT code divides it among the atoms, and another division would give other shares.", "zero_of_the_shifts": "The blank only adds HfO₂ to HfO₂, which should shift nothing, yet its vacuum step lies 0.26 ± 0.05 V from that of the stack with no layer, for an unknown cause. So the zero of these shifts is unsure by about that much, and those from the blank were mostly more negative than the measured ones.", "threshold_shift_of_all_cells_V": {"mean": -0.437, "standard_error": 0.065, "cells": 128, "mean_from_the_stack_with_no_layer": -0.172}, "r2SCAN": {"vacuum_step_hafnia_less_silica_eV": -1.56, "slab_gap_eV": 3.711, "highest_filled_state_shares": {"Si": 0.03, "O": 0.94, "Hf": 0.0, "La": 0.02, "Sc": 0.01}, "lowest_empty_state_shares": {"Si": 0.0, "O": 0.47, "Hf": 0.53, "La": 0.0, "Sc": 0.0}, "threshold_shift_V": -0.532, "largest_force_left_eV_per_angstrom": 0.088, "dopants": {"La": {"effective_coordination_number": 5.46, "oxygen_bond_angstrom": 2.433, "share_of_its_oxygens_on_Si": 0.77, "share_of_its_oxygens_on_Hf": 0.27}, "Sc": {"effective_coordination_number": 5.44, "oxygen_bond_angstrom": 2.124, "share_of_its_oxygens_on_Si": 0.47, "share_of_its_oxygens_on_Hf": 0.53}}, "Si_O_Si_bridges": 40, "oxygens_on_one_Si": 17, "O_O_bonds": 0}, "structure_from_the_learned_potentials": {"cell_angstrom": [10.5, 10.5, 29.0], "elements": "Si O Si Si Si O O O O Si O O Si O O O O O Si O O Si O O Si Si O Si O Si O O O O Si O O Si O Si O O O Si Si O Si Si Si O Si O O O Si O O O O O O O O Si O O O O O Si O O O Hf Hf Hf Hf Hf Hf O Hf O Hf O O O O O Hf Hf O O O O Hf O O O Hf O O O O O Hf O O O O Hf Hf Hf Hf O O O O O O O O Hf O Hf O O O Hf O O O O Hf O O O O Hf O Hf O O Hf O O O O O La O O Sc Sc La O O O O O Sc O La La Sc", "tags": "11110110001110111110001100100110001001000111100100111100011001000011011112122121111121212221122221111212121121221211221111211221112211222222122211111111111111111111", "positions_angstrom": [[9.492, 8.212, 11.929], [0.253, 7.442, 12.512], [5.922, 9.273, 11.266], [2.208, 7.166, 9.59], [8.864, 7.868, 6.451], [0.671, 1.054, 13.218], [1.33, 5.82, 10.023], [5.533, 2.681, 6.789], [7.373, 4.471, 6.149], [2.384, 2.802, 9.004], [4.68, 4.772, 15.471], [9.422, 4.345, 10.358], [5.748, 4.319, 11.826], [10.433, 10.126, 8.68], [4.585, 10.054, 10.614], [8.572, 1.265, 9.815], [9.204, 7.843, 10.357], [3.264, 1.648, 9.842], [7.873, 7.53, 9.505], [9.747, 3.645, 5.5], [7.304, 3.575, 8.593], [9.928, 2.061, 5.88], [5.309, 8.334, 12.474], [8.169, 7.976, 12.793], [4.35, 5.27, 8.909], [6.373, 3.944, 7.299], [2.345, 8.243, 10.744], [0.784, 9.171, 7.667], [3.167, 4.187, 8.789], [3.824, 3.844, 14.358], [0.569, 4.502, 12.231], [6.188, 0.344, 5.77], [8.029, 0.079, 7.615], [1.421, 7.861, 8.353], [0.557, 4.524, 10.626], [2.064, 2.247, 7.541], [4.922, 0.519, 8.122], [7.401, 1.491, 11.029], [10.311, 8.581, 6.53], [8.949, 4.845, 6.281], [3.718, 6.763, 8.988], [10.432, 2.524, 17.463], [7.024, 5.404, 18.527], [8.435, 4.646, 9.104], [4.73, 0.882, 9.658], [1.906, 10.106, 6.984], [2.13, 1.106, 6.408], [9.67, 0.522, 12.911], [5.07, 1.144, 6.622], [5.334, 5.141, 7.64], [3.973, 8.169, 13.479], [3.049, 6.85, 13.393], [6.034, 1.662, 10.044], [7.581, 5.938, 9.55], [7.746, 10.481, 6.01], [3.649, 1.097, 5.824], [9.071, 6.394, 5.776], [5.105, 4.834, 10.376], [8.724, 1.649, 12.206], [9.815, 1.931, 7.509], [0.899, 1.515, 5.409], [6.885, 3.058, 11.7], [9.45, 4.824, 7.838], [9.256, 0.728, 8.448], [8.181, 7.773, 7.936], [7.981, 8.925, 5.57], [6.722, 5.334, 12.654], [6.914, 10.494, 11.674], [8.751, 1.072, 5.292], [10.16, 6.403, 15.953], [6.603, 8.349, 10.107], [1.139, 3.137, 9.964], [0.409, 7.971, 18.749], [7.12, 9.242, 23.278], [8.581, 2.703, 16.636], [8.87, 6.658, 22.18], [5.367, 1.406, 22.177], [3.676, 0.942, 18.97], [5.367, 6.656, 22.181], [5.302, 6.977, 20.148], [7.257, 3.879, 19.92], [5.376, 0.17, 17.818], [8.786, 9.68, 15.912], [5.317, 4.074, 20.045], [1.866, 0.037, 23.648], [8.122, 0.742, 17.049], [0.122, 5.249, 21.7], [5.444, 1.217, 20.082], [0.119, 9.245, 23.279], [1.867, 6.656, 22.184], [0.115, 10.499, 21.695], [2.14, 6.42, 19.944], [9.312, 4.062, 19.632], [3.616, 10.494, 21.693], [0.118, 3.993, 23.281], [7.119, 2.519, 21.889], [1.866, 2.843, 23.705], [5.604, 7.878, 17.879], [0.142, 2.287, 19.395], [3.038, 8.036, 17.056], [8.943, 6.888, 20.066], [8.869, 8.094, 23.706], [1.182, 6.829, 15.528], [5.367, 0.035, 23.65], [6.996, 7.273, 19.188], [0.119, 7.775, 21.889], [3.86, 2.872, 18.269], [0.196, 0.036, 18.86], [8.866, 0.035, 23.654], [1.504, 9.419, 17.589], [8.869, 1.407, 22.179], [3.618, 9.242, 23.278], [9.871, 9.142, 19.918], [1.868, 8.096, 23.708], [1.358, 4.016, 19.412], [6.864, 9.064, 15.638], [7.12, 10.492, 21.694], [3.617, 7.769, 21.892], [0.323, 9.997, 16.108], [8.757, 1.456, 20.048], [9.072, 7.626, 16.066], [7.019, 0.652, 18.927], [0.118, 2.527, 21.886], [3.402, 4.388, 19.551], [7.008, 2.68, 18.298], [7.119, 7.769, 21.89], [8.865, 5.285, 23.651], [3.678, 7.538, 18.98], [7.971, 9.225, 19.128], [3.855, 5.596, 17.989], [5.368, 2.843, 23.703], [3.614, 5.242, 21.698], [0.124, 5.673, 19.308], [3.015, 9.395, 19.218], [7.116, 5.243, 21.695], [3.617, 2.52, 21.89], [5.366, 5.284, 23.653], [3.617, 3.991, 23.281], [8.87, 2.844, 23.707], [1.865, 1.408, 22.175], [3.186, 9.563, 13.477], [5.368, 8.094, 23.704], [7.118, 3.991, 23.279], [1.868, 5.286, 23.66], [2.599, 0.56, 17.222], [7.219, 4.032, 16.042], [9.676, 5.572, 14.618], [1.965, 1.546, 20.051], [2.049, 10.223, 11.669], [3.546, 2.328, 14.783], [8.879, 10.383, 14.139], [1.167, 6.037, 13.501], [3.212, 6.339, 15.733], [8.796, 3.894, 13.126], [4.51, 3.926, 12.846], [2.373, 4.617, 14.573], [9.472, 2.566, 14.914], [4.67, 7.777, 14.943], [10.226, 5.596, 17.366], [5.118, 9.179, 16.484], [9.979, 9.807, 11.832], [7.052, 6.968, 14.379], [1.411, 1.781, 15.448], [5.62, 4.162, 17.267]]}, "structure_after_r2SCAN": {"cell_angstrom": [10.5, 10.5, 29.0], "elements": "Si O Si Si Si O O O O Si O O Si O O O O O Si O O Si O O Si Si O Si O Si O O O O Si O O Si O Si O O O Si Si O Si Si Si O Si O O O Si O O O O O O O O Si O O O O O Si O O O Hf Hf Hf Hf Hf Hf O Hf O Hf O O O O O Hf Hf O O O O Hf O O O Hf O O O O O Hf O O O O Hf Hf Hf Hf O O O O O O O O Hf O Hf O O O Hf O O O O Hf O O O O Hf O Hf O O Hf O O O O O La O O Sc Sc La O O O O O Sc O La La Sc", "tags": "11110110001110111110001100100110001001000111100100111100011001000011011112122121111121212221122221111212121121221211221111211221112211222222122211111111111111111111", "positions_angstrom": [[9.619, 8.339, 11.848], [0.426, 7.679, 12.478], [6.026, 9.355, 11.218], [2.226, 7.169, 9.57], [8.864, 7.868, 6.451], [0.797, 1.2, 12.98], [1.336, 5.835, 9.983], [5.533, 2.681, 6.789], [7.373, 4.471, 6.149], [2.384, 2.802, 9.004], [4.829, 4.941, 15.266], [9.441, 4.356, 10.347], [5.806, 4.439, 11.75], [10.433, 10.126, 8.68], [4.655, 10.086, 10.587], [8.57, 1.313, 9.778], [9.316, 7.826, 10.319], [3.273, 1.653, 9.838], [7.949, 7.542, 9.508], [9.747, 3.645, 5.5], [7.304, 3.575, 8.593], [9.928, 2.061, 5.88], [5.444, 8.371, 12.388], [8.308, 8.1, 12.722], [4.35, 5.27, 8.909], [6.373, 3.944, 7.299], [2.428, 8.236, 10.718], [0.784, 9.171, 7.667], [3.167, 4.187, 8.789], [3.934, 3.987, 14.225], [0.604, 4.614, 12.203], [6.188, 0.344, 5.77], [8.029, 0.079, 7.615], [1.421, 7.861, 8.353], [0.575, 4.547, 10.6], [2.064, 2.247, 7.541], [4.922, 0.519, 8.122], [7.424, 1.592, 10.993], [10.311, 8.581, 6.53], [8.949, 4.845, 6.281], [3.718, 6.763, 8.988], [10.74, 2.799, 17.195], [7.294, 5.702, 18.186], [8.436, 4.65, 9.1], [4.755, 0.921, 9.647], [1.906, 10.106, 6.984], [2.13, 1.106, 6.408], [9.784, 0.679, 12.721], [5.07, 1.144, 6.622], [5.334, 5.141, 7.64], [4.145, 8.248, 13.407], [3.187, 6.951, 13.37], [6.031, 1.741, 10.033], [7.614, 5.956, 9.573], [7.746, 10.481, 6.01], [3.649, 1.097, 5.824], [9.071, 6.394, 5.776], [5.156, 4.898, 10.314], [8.775, 1.803, 12.119], [9.815, 1.931, 7.509], [0.899, 1.515, 5.409], [6.919, 3.171, 11.631], [9.45, 4.824, 7.838], [9.256, 0.728, 8.448], [8.181, 7.773, 7.936], [7.981, 8.925, 5.57], [6.77, 5.46, 12.574], [6.966, 10.6, 11.663], [8.751, 1.072, 5.292], [10.284, 6.624, 15.818], [6.727, 8.442, 10.076], [1.148, 3.144, 9.971], [0.68, 8.248, 18.49], [7.443, 9.567, 22.964], [8.858, 3.05, 16.437], [9.193, 6.983, 21.865], [5.69, 1.731, 21.863], [3.992, 1.209, 18.642], [5.691, 6.981, 21.866], [5.668, 7.299, 19.84], [7.537, 4.262, 19.614], [5.679, 0.474, 17.518], [8.985, 9.918, 15.771], [5.598, 4.355, 19.773], [2.19, 0.362, 23.334], [8.403, 1.075, 16.802], [0.446, 5.574, 21.386], [5.738, 1.517, 19.782], [0.442, 9.57, 22.965], [2.191, 6.981, 21.87], [0.438, 10.824, 21.381], [2.445, 6.716, 19.654], [9.606, 4.308, 19.402], [3.94, 10.819, 21.379], [0.442, 4.318, 22.967], [7.443, 2.844, 21.575], [2.189, 3.168, 23.39], [5.847, 8.206, 17.582], [0.46, 2.565, 19.112], [3.246, 8.242, 16.826], [9.215, 7.173, 19.768], [9.193, 8.419, 23.392], [1.318, 7.006, 15.416], [5.691, 0.36, 23.336], [7.306, 7.589, 18.791], [0.443, 8.1, 21.575], [4.182, 3.167, 17.962], [0.543, 0.321, 18.578], [9.19, 0.36, 23.34], [1.786, 9.66, 17.292], [9.193, 1.732, 21.864], [3.942, 9.568, 22.963], [10.165, 9.47, 19.615], [2.191, 8.421, 23.393], [1.652, 4.306, 19.109], [7.067, 9.33, 15.4], [7.444, 10.818, 21.379], [3.941, 8.094, 21.578], [0.536, 10.199, 15.87], [9.092, 1.681, 19.744], [9.213, 7.85, 16.027], [7.319, 0.959, 18.647], [0.441, 2.852, 21.572], [3.685, 4.664, 19.277], [7.293, 2.993, 18.038], [7.442, 8.094, 21.576], [9.188, 5.61, 23.336], [4.002, 7.834, 18.715], [8.291, 9.524, 18.742], [4.162, 5.867, 17.729], [5.692, 3.168, 23.389], [3.938, 5.567, 21.383], [0.409, 5.95, 19.073], [3.34, 9.683, 18.933], [7.439, 5.568, 21.381], [3.941, 2.845, 21.576], [5.69, 5.609, 23.339], [3.94, 4.316, 22.966], [9.193, 3.169, 23.392], [2.189, 1.733, 21.861], [3.383, 9.655, 13.446], [5.692, 8.419, 23.39], [7.442, 4.316, 22.964], [2.191, 5.611, 23.346], [2.904, 0.776, 16.909], [7.449, 4.291, 15.709], [9.765, 5.827, 14.484], [2.306, 1.866, 19.743], [2.152, 10.21, 11.631], [3.755, 2.459, 14.633], [9.072, 10.54, 13.988], [1.265, 6.175, 13.414], [3.373, 6.496, 15.6], [8.799, 4.06, 13.038], [4.53, 4.072, 12.701], [2.464, 4.704, 14.5], [9.676, 2.761, 14.721], [4.888, 7.881, 14.844], [10.333, 5.746, 17.183], [5.317, 9.507, 16.175], [10.031, 9.946, 11.647], [7.209, 7.094, 14.322], [1.579, 2.004, 15.191], [5.836, 4.372, 17.0]]}, "run_times": ["melt and quench of 2 cells with the learned potential PET-MAD, 64 runs (164 atoms): 2,180 to 5,998 s each on 4 vCPUs (AMD EPYC, Intel Xeon).", "r²SCAN relaxation, 128 runs (164 atoms): 141 to 934 s each on 16 vCPUs (AMD EPYC, Intel Xeon).", "HSE06 single point, 4 runs (164 atoms): 595 to 769 s each on 16 vCPUs (AMD EPYC, Intel Xeon)."]}